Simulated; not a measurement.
{"formula": "Ta2VB2", "space_group": "P4/mbm", "property": "Bader charges", "method": {"name": "r²SCAN, with Bader's analysis of the density", "program": "our DFT code", "known_error": "In our tests on over 100 crystals, our DFT code's and VASP's mean charges of an element differed by 0.01 e in the median, and by about 0.3 e at most, in perchlorates, where our DFT code's match a calculation with all the electrons."}, "notes": ["A Bader charge is not an oxidation state: in a salt it's usually smaller, and in an alloy it also counts how the atoms share the space.", "Our own script averages the atoms' charges, and gives any maximum of the density on a bond between two like atoms of a non-metal or metalloid to those atoms.", "Electrons between the atoms, as in an electride, count as an atom's unless the density has a maximum there.", "The values leave out spin–orbit coupling."], "values": {"mean_charges_e": {"Ta": 1.08, "V": 0.71, "B": -1.43}, "mean_basin_volumes_Å3": {"Ta": 13.2, "V": 10.3, "B": 10.7}}, "structure": {"cell": {"a": 5.993, "c": 3.237}, "sites": [["Ta", "4g", 0.1805, 0.6805, 0], ["V", "2b", 0, 0, 0.5], ["B", "4h", 0.3902, 0.8902, 0.5]], "relaxed_in": "r²SCAN", "starting_structure": "a calculated one from the Open Quantum Materials Database"}, "ground_state": {"method": "r²SCAN", "program": "our DFT code", "energy_above_hull_meV_per_atom": 0, "magnetic_order": "none"}, "run_times": {"this_property": ["Our DFT code, r²SCAN single point with Bader charges (10 atoms, 720 k-points): 38 s on 4 vCPUs (AMD EPYC)."]}}